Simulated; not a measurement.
{"material": "BaGeO₃/LaGaO₃ on LaGaO₃(001)", "family": "junctions of perovskite oxides", "design": {"substrate": "LaGaO3", "face": "001", "first": "BaGeO3", "second": "LaGaO3"}, "method": "PAW at 520 eV. Each layer is relaxed in r²SCAN as a strained bulk crystal. Its band edges are those of a dielectric-dependent hybrid, which is PBE0 with its share of exact exchange set once to the inverse of the layer's electronic permittivity in r²SCAN. r²SCAN adds the shifts from a finer k-mesh and from spin–orbit coupling. The potentials at the atoms of an r²SCAN superlattice line up the two layers, whose middles are held while the interfaces relax, and the barriers are the mean of its two interfaces'.", "check_against_measurements": {"summary": "The barrier for holes was compared with five measured junctions (Schafranek et al., 2011; Treske et al., 2015; Baniecki et al., 2017; Kim et al., 2019; Hoffmann et al., 2026), which are too few for a verdict. Two of the five are photoemission values that their authors think 0.3 and 0.4 eV too small, and two more junctions were left out since laboratories disagree. Its mean error was 0.58 eV in a value, more than the measured values' mean size of 0.34 eV, and 0.43 eV in a change between two junctions, which beats predicting no change (0.73 eV) only through one of the five. Two barriers calculated as 1.1 eV were measured as 0.16 and 0.30 eV, and one calculated as −0.54 eV as 0.15 eV. HSE06, which hadn't been chosen beforehand, did better on the same five, with 0.37 eV in a value and 0.16 eV in a change. The barrier for electrons did worse than predicting no change, with a mean error of 1.2 eV on six junctions, whose values were derived from valence offsets and gaps, or from tunnelling fits that their authors call underestimates (Kim et al., 2017 and 2019; Cho et al., 2021). Alloys and the gaps are unchecked.", "properties": {"barrier for holes": {"bar": "missed, with too few cases, an error in a change of 0.43 eV, against a bar of 0.35 and 0.73 for predicting no change, and an error in a value of 0.58 eV, against a bar of 0.17", "least_change_taken_as_resolved": "0.75 eV"}}, "failed": {"barrier for electrons": "an error in a change of 0.83 eV, against a bar of 0.13 and 0.27 for predicting no change"}}, "no_result": "A layer has next to no gap in r²SCAN, so it has no permittivity to set the hybrid by.", "run_times": ["r²SCAN relaxation of a strained layer in the DFT code, 2 runs (20 atoms): 32 to 60 s each on 16 vCPUs (AMD EPYC, Intel Xeon).", "r²SCAN bands and permittivity of a strained layer in the DFT code, with no result: 25 s on 16 vCPUs (Intel Xeon).", "r²SCAN relaxation of a strained layer in the DFT code, 2 runs (20 atoms): 37 s each on 16 vCPUs (AMD EPYC).", "r²SCAN bands and permittivity of a strained layer in the DFT code (20 atoms): 237 s on 16 vCPUs (AMD EPYC).", "r²SCAN relaxation of the superlattice (120 atoms): 211 s on 16 vCPUs (AMD EPYC)."]}